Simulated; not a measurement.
{"formula": "Sr2Bi2O2S3", "space_group": "C2/m", "property": "point defect", "of": {"defect": "Mn on Bi's site"}, "method": {"name": "HSE06 supercell at one k-point, with the atoms held where r²SCAN left them after a search in PBEsol, and corrected for its size", "program": "VASP 6.6.1, with our DFT code for the band gap and the permittivities, and pydefect 0.10.1 for the correction", "known_error": "Twelve levels of V to Ni in five semiconductors, none an oxide or halide, lay 0.2 eV too near the valence band on average and up to 0.75."}, "notes": ["Charges from +4 to −4 were calculated, in a supercell of 54 atoms whose images lie 10.0 Å apart. There, at one mean-value k-point, away from Γ, VASP relaxed 52 defect structures with PBEsol, and then, with r²SCAN, the best at each charge that the defect held. A relaxation stops, often at its first step in the second functional, once it is predicted to gain under 4 meV more in the first or 8 meV in the second, and that gain is counted. One that runs out of steps may have up to 50 meV left. The size correction (after Kumagai and Oba) uses a static permittivity of 12 to 109 by axis.", "Only the nearest neighbours are listed, so longer bonds may be left out.", "The remaining notes are on the crystal's structure and ground state.", "Without spin–orbit coupling, the gap in r²SCAN of a compound of Pb, Bi or Po can be far wider than the real one, as it is in PbTe and Bi₂Te₃.", "With spin–orbit coupling a gap in r²SCAN is usually too narrow, so it needn't be nearer the real one than the gap without."], "caution": "Some of these results are doubtful; see the notes after them.", "values": {"host_band_gap_eV": 2.08, "stable_charges": null, "transition_levels": [{"charges": "+3/0", "above_valence_band_eV": null, "below_conduction_band_eV": null}, {"charges": "0/-1", "above_valence_band_eV": null, "below_conduction_band_eV": null}, {"charges": "-1/-4", "above_valence_band_eV": null, "below_conduction_band_eV": null}]}, "structure": {"cell": {"a": 13.143, "b": 3.981, "c": 9.514, "beta": 124.19}, "sites": [["Sr", "4i", 0.0981, 0, 0.3913], ["Bi", "4i", 0.3079, 0, 0.8642], ["O", "4i", 0.313, 0, 0.6509], ["S", "2a", 0, 0, 0], ["S", "4i", 0.3705, 0, 0.2865]], "relaxed_in": "r²SCAN", "starting_structure": "a calculated one, made by putting other elements into a structure from the Materials Project or the Crystallography Open Database and relaxing it with the learned potential PET-OMat"}, "ground_state": {"method": "r²SCAN", "program": "our DFT code", "energy_above_hull_meV_per_atom": 0, "magnetic_order": "none"}, "notes_on_the_results": {"notes": ["VASP then ran HSE06 on nine of the defect's structures and on the perfect cell, with the atoms held. Those are the states that were stable in r²SCAN or might become so, with any other spin that lay lowest in PBEsol but that neither of the two could hold, and the hybrid hasn't tested any other charge. The valence-band top is the perfect cell's highest level, moved by r²SCAN's step from its k-point to the true top, and the gap of 2.1 eV is HSE06's by our DFT code. These values leave out spin–orbit coupling, which narrows the ground state's gap by 0.47 eV.", "As the Fermi level rises through the gap, the defect's charge seems to go from +3 to 0, then −1, then −4. (+3/0) isn't settled: at a charge of +2, a further electron may well be held like the one before it, but this method can't show by how much. Whatever that state's energy, the charges +3 and +1 cross 0.47 eV above the valence-band top and 1.61 eV below the conduction-band bottom. The charge of 0 may not be stable at all, since the state at a charge of +2 may lie lower. (0/−1) isn't settled, and came out 0.38 eV above the valence-band top and 1.69 eV below the conduction-band bottom. (−1/−4) isn't settled, and came out 1.82 eV above the valence-band top and 0.26 eV below the conduction-band bottom. It takes more than one electron at once (negative U), and there the charge −2 lies 0.44 eV higher and −3 lies 0.07 eV higher.", "Counting from the valence-band top, the study from r²SCAN's energies, in the same gap, has (+3/0) unsettled at 0.31 eV; (0/−1) at 0.70 eV; (−1/−4) at 1.79 eV. Not all of that study's levels are settled.", "At a charge of +3, with three unpaired electrons and 91% of the atoms' spin on one Mn, it has 1 O at 1.73 Å and 4 S at 2.31 to 2.47 Å, where Bi had 1 O at 2.07 Å and 4 S at 2.78 to 2.89 Å, and lies 0.4 Å off the site, and 2 S atoms have moved 0.7 to 0.8 Å off their sites, and two S have formed a bond of 2.12 Å. At a charge of 0, with four unpaired electrons and 96% of the atoms' spin on one Mn, it has 1 O at 1.78 Å and 3 S at 2.35 to 2.43 Å, where Bi had 1 O at 2.07 Å and 4 S at 2.78 to 2.89 Å (of which 1 S is now 3.33 Å away), and lies 0.5 Å off the site. At a charge of −1, with five unpaired electrons and 96% of the atoms' spin on one Mn, it has 1 O at 1.92 Å and 3 S at 2.56 to 2.65 Å, where Bi had 1 O at 2.07 Å and 4 S at 2.78 to 2.89 Å (of which 1 S is now 3.12 Å away), and lies 0.4 Å off the site. At a charge of −4, with four unpaired electrons and 85% of the atoms' spin on one Mn, it has 1 O at 1.93 Å and 3 S at 2.45 to 2.51 Å, where Bi had 1 O at 2.07 Å and 4 S at 2.78 to 2.89 Å (of which 1 S is now 3.37 Å away), and lies 0.6 Å off the site, and 2 S atoms have moved 0.7 to 1.0 Å off their sites.", "Where Mn has a partly filled d or f shell, its levels are less sure, since its structures and spins come from semilocal functionals, and a hybrid too can misplace such a shell. That near the conduction-band bottom, and at so high a charge, (−1/−4) may not lie in the gap at all, given the error of the correction for the cell's size.", "These further numbers aren't settled. Another state at a charge of +2 isn't counted, since some of the charge is in a band. If it is counted, then by HSE06's own states, at +3, +2, +1, 0, −1, −2, −3 and −4, (+3/0) lies 0.30 eV above the valence-band top, and the metastable (+3/+2) lies 0.93 eV below the conduction-band bottom. The energy of so spread a hole depends on the cell. At its one k-point, the perfect crystal's highest filled level lies 0.36 eV below the valence-band top, and the hole gains up to 0.11 eV by exchange with itself."]}, "run_times": {"this_property": ["Our DFT code, r²SCAN single point (9 atoms, 48 k-points): 7 s on 4 vCPUs (AMD EPYC).", "Our DFT code, HSE06 single point with band energies (9 atoms, 54 k-points, bands at 4 k-points): 1.7 min on 16 vCPUs (Intel Xeon).", "Our DFT code, r²SCAN single point with band energies (9 atoms, 108 k-points, bands at 4 k-points): 9 s on 4 vCPUs (Intel Xeon 6975P-C).", "Our DFT code, r²SCAN DFPT Γ-point phonons, permittivity and Born charges with their ground state (9 atoms, 81 k-points, further k-points of its own for the field's response): 54 s on 16 vCPUs (AMD EPYC).", "Our DFT code, r²SCAN DFPT Γ-point phonons with their ground state (9 atoms, 300 k-points): 41 s on 16 vCPUs (AMD EPYC).", "pydefect, finite-size charge corrections, 62 runs: 1 to 3 s each on 4 vCPUs, summing to 2.2 min.", "Its runs, timed or not, include those on the perfect crystal, and the semilocal search for the defect's structures."]}}